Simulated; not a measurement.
{"formula": "CeZrMoO6", "space_group": "P4_2nm", "property": "magnetic ground state among collinear orders", "method": {"name": "r²SCAN+U (U = 1 eV on Ce and 2.7 eV on Mo)", "program": "dft", "known_error": "On oxides and halides of Ce and uranium we have tested it on only two measured magnets, which are too few to give its error."}, "notes": ["The moments are spins alone, and a site's is that within a sphere whose radius is about 0.4 of its atom's shortest bond. That holds only a third to three quarters of a 4d or 5d ion's spin.", "The gap in r²SCAN+U may be too narrow, but a U on Mo or W can also open a gap in a crystal that is really a metal."], "caution": "Some of these results are doubtful; see the notes after them.", "values": {"magnetic_order": "ferromagnetic", "kind_of_order_is_decided_in_this_method": true, "net_moment_μB_per_formula_unit": 2.0, "magnetisation_T": 0.19, "site_moments_μB": {"Ce": 0.14, "Mo": 1.1}, "list_of_orders": [{"order": "parallel spins", "energy_meV_per_magnetic_atom": 0}, {"order": "spins opposed in all of the Mo–Mo pairs at 4.90 Å and half at 6.09 Å", "energy_meV_per_magnetic_atom": 2.3}, {"order": "spins opposed in none of the Mo–Mo pairs at 4.90 Å and half at 6.09 Å", "energy_meV_per_magnetic_atom": 3.6}, {"order": "spins opposed in half of the Mo–Mo pairs at 4.90 Å and half at 6.09 Å", "energy_meV_per_magnetic_atom": 6.2}]}, "structure": {"cell": {"a": 4.896, "c": 10.019}, "sites": [["Ce", "2a", 0, 0, 0], ["Zr", "2a", 0, 0, 0.3365], ["Mo", "2a", 0, 0, 0.6705], ["O", "4c", 0.1825, 0.1825, 0.5058], ["O", "4c", 0.1998, 0.1998, 0.8214], ["O", "4c", 0.2089, 0.2089, 0.1805]], "relaxed_in": "r²SCAN+U (U = 1 eV on Ce and 2.7 eV on Mo)", "starting_structure": "a calculated one from the Alexandria database"}, "ground_state": {"method": "r²SCAN+U", "program": "dft", "energy_above_hull_meV_per_atom": 135}, "notes_on_the_results": {"notes": ["By their coarse meshes of k-points, the list's energies can be several meV off.", "This is the lowest state found from eight collinear starts. The list's distances and energies, per Mo, are from rougher runs with fewer k-points, on the structure relaxed from parallel spins. With the full k-points, and relaxed only where that promised a gain, the best other state of short period lies 5.4 meV per Mo higher. An order that turns over less often, as with two layers up and two down, or unevenly, as with one spin in four, lies closer to parallel spins, at +2.4 meV per Mo with the full k-points, but isn't counted as the best other state. At least one more order whose period is longer than the shortest in its direction lies closer too, and isn't counted either. The list leaves out further states, from +7.2 up.", "The electrons with a U may settle in several states, and this is the lowest that a search found in this cell."]}}